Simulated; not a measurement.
{"material": "amorphous AlN", "defect": "interstitial B", "method": "These results are calculated by density functional theory, in the hybrid HSE06 unless a key names another functional. The film is modelled by 6 periodic cells, with no surface, which were chosen from 12 for a low energy and a wide gap. First the learned potential PET-MAD-S 1.6 quenched them from the melt at about 100 K/ps, with springs to keep hot anions from pairing. r²SCAN then aged each by keeping whichever of over 100 local disturbances lowered it, and r²SCAN+rVV10 relaxed it to zero stress. Plain r²SCAN then relaxed its atoms once more. Each site is a random hollow of a cell. The film only relaxes about the defect, and isn't melted or annealed with it, so an impurity that was there during growth may be bonded otherwise. The search can move the defect by a bond or more, and to another place at each charge. Our plane-wave PAW DFT code relaxed each charge at fixed volume and spin, first in r²SCAN (500 eV) from distorted starts and from the neighbouring charges' structures, and then in HSE06 (450 eV) from the best of those, at the k-point (¼, ¼, ¼), with Γ too for the band edges. Spin–orbit coupling and zero-point motion are left out. Charged cells have Kumagai and Oba's correction, and vertical levels that of Gake et al., both in our own code, with the film's dielectric constants from perturbation theory in r²SCAN, at Γ in one to three of its cells.", "known_error": "In our tests, mostly on vacancies, H and main-group guests in oxides and nitrides, a site's thermodynamic level in HSE06 moved by 0.05 eV in VASP at the same structures (root mean square), by 0.2 in a cell four times as large, and by 0.2 with 60% more starts, which moved a mean of six sites by 0.1. Most hardly moved, and a few by 1 eV or more. Those starts moved HSE06's vertical levels by 0.4 eV, and formation energies in both HSE06 and r²SCAN by 0.2, apart from two sites in Si₃N₄. Where we compared them, HSE06's gaps of such cells lay from about 1.5 eV under measured ones (SiO₂ and AlN) to about 1 over (Nb₂O₅), so whether a level near an edge is in a real film's gap isn't settled.", "check_against_measurements": "We found no measured level of an identified defect in an amorphous nitride. In HSE06, eleven vertical levels in amorphous oxides were 0.9 eV from measured absorption, photoemission and detrapping energies (root mean square), which misses our bar of 0.6, though an absorption also has the attraction that these leave out. The error in a change was 1.2 eV, against 2.1 for predicting none. HSE06's thermodynamic levels in two silicate glasses failed against redox potentials in melts: under 80% of pairs were in order, and changes were worse than predicting none. A melt compensates each charge and these cells don't, and the errors follow the defect's charge, by about 1 eV for each unit.", "definitions": "A level is the Fermi level at which two relaxed charges are equal in energy, whatever barrier lies between them. A vertical level keeps the atoms of its first charge, and has no attraction between electron and hole. Each method's edges are its own highest filled and lowest empty levels of the same cell with nothing added. They can be tail states, and they and the film's own traps can lie on the miscoordinated atoms that a fast quench leaves. U is the level at which a charge gains an electron less that at which it loses one. It is given only at sites where every carrier is on or beside the defect, and the spin on the B changes in both steps with no bond between anions made or broken, so its mean needn't be the difference of the mean levels. A carrier counts as spread if under about half of it lies in a sphere of 15 atoms' volume. So small a cell can't hold a shallow, hydrogen-like state. A state with no unpaired electron is spin-restricted. Each method has its own state of each charge, which is the lowest that it found, except that one with a spread carrier has to be 0.7 eV lower to count, and one with a carrier trapped elsewhere 0.5 eV. Charges that weren't tried can be lower, as the film itself can trap further carriers. A bond is any contact within 0.45 Å of the covalent radii's sum that no third atom bridges at over 80°. Formation energies have the Fermi level at the method's own valence edge, and exchange atoms with α-rhombohedral B. They leave out what the glass itself gained, where undoing the defect shows a gain. If the B held all the change, its formal valence would be the charge. An atom's spin or share is that in its Voronoi cell.", "charges_tried": ["+3", "+2", "+1"], "site": "4 of 6", "place_angstrom": [3.48, 3.22, 4.66], "the_host_cells_atoms_by_number_of_bonds_in_r2scan": {"Al": {"3": 1, "4": 46, "5": 7}, "N": {"3": 2, "4": 48, "5": 4}}, "structure_before_relaxing_made_from_the_r2scan_host": {"lattice_angstrom": [[10.64, 0.032, 0.076], [0.032, 10.43, -0.013], [0.077, -0.012, 10.576]], "positions_angstrom": {"Al1": [0.08, 3.07, 1.51], "Al2": [3.07, 3.38, 2.06], "Al3": [7.61, 7.32, 9.14], "Al4": [1.9, 0.42, 2.37], "Al5": [6.91, 9.7, 7.5], "Al6": [1.07, 4.01, 9.24], "Al7": [3.05, 5.89, 10.3], "Al8": [10.5, 1.34, 9.67], "Al9": [6.31, 9.8, 10.33], "Al10": [8.02, 2.43, 0.24], "Al11": [1.27, 5.25, 1.97], "Al12": [1.9, 6.52, 4.48], "Al13": [4.07, 3.33, 9.37], "Al14": [9.0, 4.56, 8.73], "Al15": [5.57, 10.04, 2.49], "Al16": [0.2, 6.33, 6.88], "Al17": [3.34, 9.03, 0.44], "Al18": [6.84, 1.03, 5.59], "Al19": [6.19, 1.98, 8.67], "Al20": [9.83, 1.32, 5.18], "Al21": [0.32, 9.42, 4.92], "Al22": [7.14, 7.57, 1.67], "Al23": [8.48, 9.58, 3.5], "Al24": [8.55, 4.41, 5.58], "Al25": [6.03, 8.56, 4.52], "Al26": [3.07, 5.5, 7.19], "Al27": [9.64, 6.77, 3.81], "Al28": [3.93, 2.73, 6.53], "Al29": [3.9, 0.07, 8.43], "Al30": [5.58, 2.26, 0.91], "Al31": [10.1, 0.77, 2.19], "Al32": [7.27, 4.97, 2.44], "Al33": [9.98, 9.31, 7.76], "Al34": [0.58, 8.18, 1.86], "Al35": [7.62, 2.28, 3.06], "Al36": [5.61, 3.94, 4.78], "Al37": [4.65, 7.67, 8.6], "Al38": [6.13, 4.9, 7.8], "Al39": [1.31, 8.48, 9.44], "Al40": [6.55, 5.11, 10.47], "Al41": [1.56, 1.09, 7.09], "Al42": [4.76, 6.52, 5.56], "Al43": [9.36, 9.02, 0.22], "Al44": [3.12, 8.49, 3.56], "Al45": [0.72, 3.85, 6.39], "Al46": [4.42, 5.67, 2.53], "Al47": [8.21, 7.48, 5.93], "Al48": [4.45, 10.44, 5.56], "Al49": [2.36, 1.4, 10.29], "Al50": [4.65, 2.03, 3.53], "Al51": [9.65, 6.08, 0.57], "Al52": [1.67, 2.32, 4.13], "Al53": [2.36, 8.47, 6.65], "Al54": [8.63, 2.49, 7.47], "N55": [3.01, 5.25, 1.38], "N56": [9.71, 9.47, 2.03], "N57": [10.6, 0.18, 6.51], "N58": [4.95, 9.48, 0.95], "N59": [7.79, 4.22, 7.28], "N60": [4.72, 4.62, 6.38], "N61": [1.64, 5.47, 5.97], "N62": [10.68, 4.83, 8.02], "N63": [0.83, 1.36, 0.94], "N64": [3.75, 7.24, 6.98], "N65": [3.74, 6.7, 3.94], "N66": [1.8, 8.37, 4.89], "N67": [5.96, 6.11, 1.59], "N68": [8.29, 8.37, 7.62], "N69": [3.0, 1.65, 3.05], "N70": [4.53, 3.91, 3.27], "N71": [0.29, 4.58, 0.42], "N72": [9.78, 2.97, 5.95], "N73": [6.18, 9.81, 5.86], "N74": [5.14, 1.95, 5.31], "N75": [9.07, 2.22, 1.83], "N76": [2.22, 9.07, 2.0], "N77": [7.67, 8.48, 10.61], "N78": [9.43, 6.05, 5.59], "N79": [1.22, 3.64, 2.88], "N80": [6.49, 6.97, 5.33], "N81": [6.93, 3.66, 1.12], "N82": [2.08, 2.57, 5.98], "N83": [2.85, 4.7, 8.9], "N84": [5.98, 6.44, 8.87], "N85": [4.34, 1.9, 8.16], "N86": [7.38, 3.95, 4.11], "N87": [0.79, 7.99, 7.64], "N88": [1.35, 2.11, 8.81], "N89": [9.18, 2.68, 9.31], "N90": [6.01, 1.41, 2.54], "N91": [8.37, 5.76, 9.91], "N92": [7.35, 1.2, 7.38], "N93": [10.2, 10.01, 9.45], "N94": [0.72, 6.65, 3.0], "N95": [8.64, 6.3, 2.25], "N96": [5.84, 3.79, 9.25], "N97": [2.64, 10.11, 9.72], "N98": [5.47, 9.42, 8.65], "N99": [0.48, 0.73, 3.77], "N100": [3.13, 7.59, 9.82], "N101": [10.71, 7.64, 0.24], "N102": [6.7, 1.21, 10.29], "N103": [3.04, 10.24, 6.79], "N104": [3.68, 2.52, 0.43], "N105": [9.35, 8.5, 4.69], "N106": [8.22, 0.94, 4.32], "N107": [6.93, 8.87, 2.96], "N108": [4.47, 9.58, 3.95], "B109": [3.48, 3.22, 4.66]}}, "gap_in_hse06_ev": 3.6, "gap_in_r2scan_ev": 2.86, "levels": [{"charges": "+3/+2", "above_valence_edge_in_hse06_ev": 2.16, "below_conduction_edge_in_hse06_ev": 1.44, "above_valence_edge_in_r2scan_ev": 1.49}, {"charges": "+2/+1", "above_valence_edge_in_hse06_ev": 2.0, "below_conduction_edge_in_hse06_ev": 1.61, "above_valence_edge_in_r2scan_ev": 1.42}, {"charges": "+3/+1", "above_valence_edge_in_hse06_ev": 2.08, "below_conduction_edge_in_hse06_ev": 1.52, "above_valence_edge_in_r2scan_ev": 1.46}], "vertical_levels": [{"from_charge": "+2", "to_charge": "+3", "above_valence_edge_in_hse06_ev": 0.6, "below_conduction_edge_in_hse06_ev": 3.0}, {"from_charge": "+2", "to_charge": "+1", "above_valence_edge_in_hse06_ev": 3.3, "below_conduction_edge_in_hse06_ev": 0.31}, {"from_charge": "+1", "to_charge": "+2", "above_valence_edge_in_hse06_ev": 0.2, "below_conduction_edge_in_hse06_ev": 3.4}], "u_by_charge_in_hse06_ev": {"+2": -0.17}, "states_in_hse06": [{"charge": "+3", "unpaired_electrons": 0, "lowest_of_the_charges_tried_at_fermi_levels": "below 2.08 eV", "formation_energy_in_r2scan_ev": -2.63, "correction_included_in_hse06_ev": 1.97, "bonds_of_the_added_B": "N at 1.41, N at 1.50, N at 1.55, Al at 2.37 Å", "unpaired_electrons_tried_in_either_method": [0], "starts": {"HSE06": 1, "r²SCAN": 12}, "largest_force_ev_per_angstrom": 0.037, "relaxed_positions_of_atoms_that_moved_over_0.15_angstrom": {"Al2": [2.98, 3.31, 1.94], "Al8": [10.36, 1.37, 9.63], "Al10": [7.83, 2.45, 0.29], "Al30": [5.03, 1.35, 0.68], "Al32": [7.33, 5.13, 2.55], "Al35": [7.8, 2.33, 3.19], "Al49": [2.19, 1.36, 10.2], "Al50": [4.54, 1.93, 3.63], "N58": [4.88, 9.93, 0.9], "N70": [4.83, 3.83, 3.06], "N81": [6.81, 3.72, 1.3], "N90": [5.93, 1.65, 2.44], "N104": [3.54, 2.41, 0.35], "B109": [5.83, 3.17, 2.16]}}, {"charge": "+2", "unpaired_electrons": 1, "carriers": "on or beside the defect", "formation_energy_in_r2scan_ev": -1.14, "correction_included_in_hse06_ev": 0.91, "bonds_of_the_added_B": "N at 1.47, N at 1.57, N at 1.70, Al at 2.23 Å", "atoms_with_most_spin": [{"atom": "B109", "spin": 0.42}, {"atom": "N90", "spin": 0.1, "from_the_added_atom_angstrom": 1.7, "bonds": "B at 1.70, Al at 1.83, Al at 1.97, Al at 1.97, Al at 2.07 Å"}, {"atom": "Al30", "spin": 0.1, "from_the_added_atom_angstrom": 2.2, "bonds": "N at 1.88, N at 1.89, N at 1.92, N at 2.07, B at 2.23 Å"}], "unpaired_electrons_tried_in_either_method": [1], "starts": {"HSE06": 1, "r²SCAN": 20}, "largest_force_ev_per_angstrom": 0.019, "relaxed_positions_of_atoms_that_moved_over_0.15_angstrom": {"Al2": [3.04, 3.3, 1.9], "Al8": [10.31, 1.39, 9.6], "Al10": [7.84, 2.47, 0.31], "Al30": [5.02, 1.47, 0.74], "Al32": [7.34, 5.11, 2.56], "Al35": [7.75, 2.32, 3.16], "Al49": [2.13, 1.33, 10.16], "N58": [4.85, 10.0, 0.91], "N70": [4.84, 3.85, 3.08], "N81": [6.89, 3.76, 1.32], "N88": [1.19, 2.11, 8.73], "N89": [9.02, 2.73, 9.36], "N90": [6.03, 1.59, 2.54], "N104": [3.42, 2.38, 0.28], "B109": [5.73, 3.16, 1.99]}}, {"charge": "+1", "unpaired_electrons": 0, "carriers": "on or beside the defect", "lowest_of_the_charges_tried_at_fermi_levels": "above 2.08 eV", "formation_energy_in_r2scan_ev": 0.28, "correction_included_in_hse06_ev": 0.27, "bonds_of_the_added_B": "N at 1.47, N at 1.58, Al at 2.22, Al at 2.22 Å", "unpaired_electrons_tried_in_either_method": [0, 2], "starts": {"HSE06": 1, "r²SCAN": 30}, "largest_force_ev_per_angstrom": 0.031, "relaxed_positions_of_atoms_that_moved_over_0.15_angstrom": {"Al2": [3.39, 3.26, 1.64], "Al8": [10.25, 1.41, 9.58], "Al10": [7.81, 2.46, 0.3], "Al30": [5.06, 1.5, 0.79], "Al32": [7.34, 5.09, 2.57], "Al36": [5.83, 3.96, 4.88], "Al39": [1.4, 8.35, 9.43], "Al49": [2.06, 1.26, 10.12], "N55": [3.06, 5.1, 1.42], "N58": [4.85, 9.99, 0.91], "N69": [3.01, 1.86, 2.93], "N70": [4.98, 3.98, 3.19], "N79": [0.85, 3.69, 3.03], "N81": [6.89, 3.78, 1.31], "N86": [7.55, 3.95, 4.15], "N88": [1.15, 2.09, 8.7], "N89": [8.99, 2.75, 9.35], "N93": [9.99, 10.09, 9.42], "N97": [2.54, 9.99, 9.6], "N100": [3.22, 7.54, 9.95], "N104": [3.41, 2.24, 0.11], "B109": [5.6, 3.37, 1.87]}}]}